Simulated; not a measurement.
{"formula": "K5CuTeS2", "space_group": "P4/mmm", "property": "spin–orbit splittings at the band edges", "method": {"name": "r²SCAN with spin–orbit coupling", "program": "dft", "known_error": "In our tests on 11 semiconductors with no atom heavier than tellurium, r²SCAN's split-off energies were typically 5% under the measured ones (in Carrier and Wei, arXiv:cond-mat/0403409), while its gaps are usually too narrow, and its spin splittings have had only one test against measurement (Sakano et al., arXiv:1205.3005)."}, "notes": ["The bands, and so the gap, were made self-consistent with spin–orbit coupling, with no atom moved.", "The crystal has an inversion, which with time reversal keeps every level twofold, so no band's spins are split.", "The remaining notes are on the crystal's structure and ground state.", "r²SCAN+rVV10 puts Cu's and Ag's filled d levels too high, so such a compound's gap is typically 0.6 to 1.1 eV too narrow, and can close."], "structure": {"cell": {"a": 5.939, "c": 10.17}, "sites": [["K", "1a", 0, 0, 0], ["K", "4i", 0, 0.5, 0.2366], ["Cu", "1b", 0, 0, 0.5], ["Te", "1c", 0.5, 0.5, 0], ["S", "2g", 0, 0, 0.2933]], "relaxed_in": "r²SCAN+rVV10", "starting_structure": "a calculated one from the Alexandria database"}, "values": {"r²SCAN_gap_without_the_coupling_eV": 1.9, "r²SCAN_gap_with_the_coupling_eV": 1.85, "valence_top_at": "Z", "conduction_bottom_at": "Γ", "valence_spin_splitting_meV": 0, "valence_spin_splitting_coefficient_α_eV_Å": 0, "conduction_spin_splitting_meV": 0, "conduction_spin_splitting_coefficient_α_eV_Å": 0}, "ground_state": {"method": "r²SCAN+rVV10", "program": "dft", "energy_above_hull_meV_per_atom": 85, "magnetic_order": "none"}, "notes_on_the_results": {"notes": ["Without the coupling, neither edge is a threefold level that lies clear of the other bands, so no split-off energy is given."]}, "run_times": {"this_property": ["r²SCAN single point, 2 runs (9 atoms): 8 s (36 k-points) and 15 s (128 k-points) on 4 vCPUs (Intel Xeon).", "r²SCAN single point with band energies, 3 runs (9 atoms, 36 k-points): from 10 s (bands at 12 k-points) to 32 s (bands at 42 k-points) on 4 vCPUs (Intel Xeon), summing to 52 s.", "r²SCAN+SOC single point with band energies (9 atoms, 36 k-points, with a search for the band edges over many further k-points): 18 s on 16 vCPUs (Intel Xeon).", "Together these used 9.8 vCPU-minutes."]}}